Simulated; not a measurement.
{"formula": "Ba3PN", "space_group": "P6_3/mmc", "property": "band gap under pressure", "method": {"name": "r²SCAN+rVV10, from cells of slightly less and more volume with the shape and atoms relaxed, at 0 K", "program": "dft", "known_error": "In our tests of r²SCAN on nine mostly stiff crystals without moments, the gap's dE/d ln V was on average 1.0 eV from the measured one and its dE/dP 7 meV per GPa, though a soft crystal's error per GPa can be many times that."}, "caution": "Some of these results are doubtful; see the notes after them.", "values": {"gap_slope_with_pressure_meV_per_GPa": -46.4, "gap_slope_with_log_volume_eV": 1.74, "least_direct_gap_slope_with_log_volume_eV": 1.74, "hydrostatic_bulk_modulus_GPa": 37.4}, "structure": {"cell": {"a": 7.184, "c": 6.465}, "sites": [["Ba", "6h", 0.8336, 0.6672, 0.25], ["P", "2c", "1/3", "2/3", 0.25], ["N", "2a", 0, 0, 0]], "relaxed_in": "r²SCAN+rVV10", "starting_structure": "a calculated one from the Alexandria database"}, "ground_state": {"method": "r²SCAN+rVV10", "program": "dft", "energy_above_hull_meV_per_atom": 14, "band_gap_eV": 1.06, "magnetic_order": "none"}, "notes_on_the_results": {"notes": ["With 2% less and more volume (steps of 0.02 in ln V), and the shape and atoms relaxed, the pressure changes by +0.78 and −0.71 GPa, which is a bulk modulus of 37.4 GPa. Each 1% of volume changes a by 0.33% and c by 0.33%.", "The r²SCAN+rVV10 gap changes by −35 meV when squeezed and by +34 meV when stretched, so dE/d ln V is 1.74 eV and dE/dP is −46.4 meV per GPa.", "The gap stays direct, so the least direct gap has nearly the same slope.", "In this method a strain lowers the structure's energy, so it is mechanically unstable, and these results are for it with its symmetry kept.", "The remaining notes are on the crystal's structure and ground state.", "The crystal lies 14 meV per atom above another structure of this formula, one from our own calculations in space group P2_1/c.", "At its size, the gap in r²SCAN+rVV10 is typically 20 to 40% too narrow, by our tests, and can be under half the real one."]}, "run_times": {"this_property": ["r²SCAN+rVV10 relaxation in a fixed cell, 5 runs (10 atoms, 162 k-points): from 7 s to 13 s (both of those: 1 step) on 16 vCPUs, summing to 46 s.", "r²SCAN+rVV10 single point with band energies, 3 runs (10 atoms, 4×4×4 k-mesh, bands at 28 k-points): 11 to 12 s each on 4 vCPUs (AMD EPYC), summing to 35 s.", "Together these used 15 vCPU-minutes."]}}